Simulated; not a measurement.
{"formula": "SrSc2S4", "space_group": "Pnma", "property": "point defect", "of": {"defect": "F on S's site", "site": ["S", "4c", 0.0863, 0.25, 0.5747]}, "method": {"name": "HSE06 supercell at one k-point, with the atoms held where r²SCAN left them after a search in PBEsol, and corrected for its size", "program": "VASP 6.6.1, with our DFT code for the band gap and the permittivities, and pydefect 0.10.1 for the correction", "known_error": "Twenty donors' levels were 0.13 eV from measured ones on average, but the eight deeper than 0.1 eV were 0.3 off and the worst 1.2."}, "notes": ["Only the nearest neighbours are listed, so longer bonds may be left out.", "A shallow level's depth isn't the hybrid's own, since the model takes its mass and permittivity from the study in r²SCAN.", "The remaining notes are on the crystal's structure and ground state.", "The gap in r²SCAN is typically 20 to 30% too narrow, by our tests."], "caution": "Some of these results are doubtful; see the notes after them.", "structure": {"cell": {"a": 11.692, "b": 3.793, "c": 13.707}, "sites": [["Sr", "4c", 0.2392, 0.25, 0.1661], ["Sc", "4c", 0.0598, 0.25, 0.3903], ["Sc", "4c", 0.0811, 0.25, 0.9014], ["S", "4c", 0.0863, 0.25, 0.5747], ["S", "4c", 0.2964, 0.25, 0.8398], ["S", "4c", 0.3777, 0.25, 0.5269], ["S", "4c", 0.4721, 0.25, 0.2844]], "relaxed_in": "r²SCAN", "starting_structure": "a measured one from the Crystallography Open Database"}, "values": {"host_band_gap_eV": 2.33, "stable_charges": [1, 0], "transition_levels": [{"charges": "+1/0", "above_valence_band_eV": 2.3, "below_conduction_band_eV": 0.03, "kind": "shallow donor"}]}, "ground_state": {"method": "r²SCAN", "program": "our DFT code", "energy_above_hull_meV_per_atom": 0, "magnetic_order": "none"}, "notes_on_the_results": {"notes": ["Charges from +1 to −1 were calculated, in a supercell of 84 atoms whose images lie 11.4 Å apart. There, at one mean-value k-point, away from Γ, VASP relaxed 13 defect structures with PBEsol, and then, with r²SCAN, the best at each charge that the defect held. A relaxation stops, often at its first step in the second functional, once it is predicted to gain under 4 meV more in the first or 8 meV in the second, and that gain is counted. One that runs out of steps may have up to 50 meV left. The size correction (after Kumagai and Oba) uses a static permittivity of 15.1 to 18.8 by axis. Of three sites it is on the one that is lowest at a charge of +1, by 0.02 and 0.27 eV in PBEsol. Its other charges were started only there, and on another site its levels may differ. Of the four sites that S has, only three were calculated.", "VASP then ran HSE06 on two of the defect's structures and on the perfect cell, with the atoms held. Those are the states that were stable in r²SCAN or might become so, and the hybrid hasn't tested any other charge. The valence-band top is the perfect cell's highest level, moved by r²SCAN's step from its k-point to the true top, and the gap of 2.3 eV is HSE06's by our DFT code.", "As the Fermi level rises through the gap, the defect's charge goes from +1 to 0. (+1/0) is shallow: no deeper state of its electron was found, and a hydrogen-like model with a calculated band mass of 0.64 free-electron masses binds it by roughly 0.031 eV. No negative state was found to be stable in the gap.", "Counting from the valence-band top, the study from r²SCAN's energies, in the same gap, has (+1/0) shallow, about 0.031 eV from the conduction-band bottom by a hydrogen-like model.", "At a charge of +1, it has 3 Sc at 2.18 to 2.77 Å, where S had 3 Sc at 2.55 to 2.60 Å and 2 Sr at 3.05 Å (of which 2 Sr are now 3.39 to 3.61 Å away), and lies 0.5 Å off the site.", "In HSE06 some of the charge is in a band at a charge of 0, so that state is left out.", "At a charge of −1 the extra electrons spread widely from each of the search's usual starting structures that settled in PBEsol, whose conduction band lies too low. So four distorted starting structures were relaxed again at a k-point where that band lies 0.40 eV higher. None gave a settled structure with those electrons localised in the gap. A DX centre isn't ruled out.", "These further numbers aren't settled. A state at a charge of 0 isn't counted, since some of the charge is in a band. If it is counted, then by HSE06's own states, at +1 and 0, (+1/0) lies 0.14 eV inside the conduction band. The energy of so spread an electron depends on the cell. At its one k-point, the perfect crystal's lowest empty level lies 0.29 eV above the conduction-band bottom, and the electron gains up to 0.07 eV by exchange with itself."]}, "run_times": {"this_property": ["Our DFT code, r²SCAN single point (28 atoms, 20 k-points): 49 s on 4 vCPUs (Intel Xeon Platinum 8259CL).", "Our DFT code, HSE06 single point with band energies (28 atoms, 24 k-points, bands at 2 k-points): 4.1 min on 32 vCPUs (AMD EPYC).", "Our DFT code, r²SCAN single point with band energies (28 atoms, 48 k-points, bands at 4 k-points): 11 s on 16 vCPUs (AMD EPYC).", "Our DFT code, r²SCAN DFPT Γ-point phonons, permittivity and Born charges with their ground state (28 atoms, 24 k-points, further k-points of its own for the field's response): 2.6 min on 16 vCPUs (AMD EPYC).", "pydefect, finite-size charge corrections, 18 runs: 2 to 3 s each on 4 vCPUs (AMD EPYC), summing to 44 s.", "Its runs, timed or not, include those on the perfect crystal, and the semilocal search for the defect's structures."]}}